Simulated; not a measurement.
{"formula": "La3RuAg2", "space_group": "Immm", "property": "Bader charges", "method": {"name": "r²SCAN, with Bader's analysis of the density", "program": "our DFT code", "known_error": "In our tests on over 100 crystals, our DFT code's and VASP's mean charges of an element differed by 0.01 e in the median, and by about 0.3 e at most, in perchlorates, where our DFT code's match a calculation with all the electrons."}, "notes": ["Sites are numbered by element in the order of the structure's list, and are given only where an element's atoms differ by 0.05 e or more.", "A Bader charge is not an oxidation state: in a salt it's usually smaller, and in an alloy it also counts how the atoms share the space.", "Our own script averages the atoms' charges, and gives any maximum of the density on a bond between two like atoms of a non-metal or metalloid to those atoms.", "Electrons between the atoms, as in an electride, count as an atom's unless the density has a maximum there."], "values": {"mean_charges_e": {"La": 1.27, "Ru": -1.74, "Ag": -1.04}, "charges_of_unlike_sites_e": {"La1": 1.31, "La2": 1.25}, "mean_basin_volumes_Å3": {"La": 25.1, "Ru": 31.1, "Ag": 33.7}}, "structure": {"cell": {"a": 4.097, "b": 6.081, "c": 13.966}, "sites": [["La", "2a", 0, 0, 0], ["La", "4i", 0, 0, 0.3649], ["Ru", "2d", 0.5, 0, 0.5], ["Ag", "4j", 0.5, 0, 0.1832]], "relaxed_in": "r²SCAN", "starting_structure": "a calculated one from the Alexandria database"}, "ground_state": {"method": "r²SCAN", "program": "our DFT code", "energy_above_hull_meV_per_atom": 116, "magnetic_order": "none"}, "run_times": {"this_property": ["Our DFT code, r²SCAN single point with Bader charges (6 atoms, 480 k-points): 41 s on 4 vCPUs (Intel Xeon)."]}}